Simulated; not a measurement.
{"formula": "CaAu2Ge", "space_group": "Cmcm", "property": "Mössbauer parameters", "of": {"nucleus": "197Au"}, "method": {"name": "r²SCAN", "program": "dft", "known_error": "Those of linear gold(I) were 11 to 38% too small, and those of square-planar gold(III) up to 1.9 mm/s off, most of all where the measured one is near zero."}, "notes": ["Spin–orbit coupling is left out, which can move the gradients at and beside Au. In our tests it moved some heavy elements' by next to nothing, and Bi's in Bi₂Se₃ by over half.", "The line was fitted to shifts from −1.47 to +2.45 mm/s, so one outside that range may be further off."], "values": {"sites": {"Au": {"isomer_shift_mm_per_s": null, "quadrupole_splitting_mm_per_s": -1.6, "Vzz_1e21_V_per_m2": -14.9, "asymmetry": 0.31, "Vzz_axis": "along c (towards a neighbouring Au)"}}}, "structure": {"cell": {"a": 4.301, "b": 10.409, "c": 7.204}, "sites": [["Ca", "4c", 0, 0.0589, 0.25], ["Au", "8f", 0, 0.3647, 0.0524], ["Ge", "4c", 0, 0.7705, 0.25]], "relaxed_in": "r²SCAN", "starting_structure": "a calculated one from the Alexandria database"}, "ground_state": {"method": "r²SCAN", "program": "dft", "energy_above_hull_meV_per_atom": 47, "magnetic_order": "none"}, "notes_on_the_results": {"notes": ["The parameters are for atoms at rest. Velocities are for the γ ray of 77.3 keV. The splitting has the sign of eQVzz, for the ground level's tabulated quadrupole moment Q of +547 mb (Stone, IAEA, INDC(NDS)-0833, 2021).", "At Au the isomer shift comes out as +3.09 mm/s.", "By Löwdin's projections in the DFT code, Au's d orbitals hold 9.64 electrons, and dxy + dx²−y² − (dxz + dyz)/2 − dz² is +0.06, with z along the axis of Vzz. These counts move charge from anions to cations, so they compare only between sites with like neighbours, and to about 0.03 electron. A positive imbalance makes Vzz more positive, but uneven p orbitals, which aren't counted, often outweigh it.", "The isomer shift is against a source in Pt, from the density at the nucleus by a straight line that is fitted to the measured shifts of 12 sites. It misses those by nearly a fifth of their range, so the shift isn't given as a value.", "The remaining notes are on the crystal's structure and ground state.", "Another structure of this formula, one from Alexandria in space group Pnma, lies 10 meV per atom below the crystal."]}, "run_times": {"this_property": ["r²SCAN single point with electric field gradients (8 atoms, 2,520 k-points): 67 s on 4 vCPUs (Intel Xeon).", "r²SCAN single point with electric field gradients on a coarser k-mesh as a check (8 atoms, 1,344 k-points): 1.7 min on 4 vCPUs (Intel Xeon).", "r²SCAN single point (8 atoms, 576 k-points): 35 s on 4 vCPUs (AMD EPYC).", "Together these used 14 vCPU-minutes."]}}